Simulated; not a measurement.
{"formula": "Ag3TaTe2Se2", "space_group": "Cmm2", "property": "lattice thermal conductivity", "of": {"temperature_K": 600}, "method": {"name": "the phonons' Boltzmann equation with three-phonon, four-phonon and isotope scattering, and wave-like tunnelling between branches, on forces from r²SCAN+rVV10", "program": "The DFT code, phono3py 4.13 and FourPhonon 1.3, with our own scripts for the force constants", "known_error": "In our tests near 300 K, some in PBEsol, crystals that were too anharmonic for this method or had imaginary modes came out at 0.3 to 4 times the measured value."}, "notes": ["Te and Se are ordered here on sites with like surroundings, over which a real sample may mix them at random. The conductivity is the ordered model's. Scattering by disorder is left out, so the disordered alloy's may be several times lower, above all where it mixes unlike masses.", "An element's sites are numbered in the order in which the structure lists them.", "Wavevectors q are in the reciprocal axes of the conventional cell.", "The values leave out spin–orbit coupling.", "The remaining notes are on the crystal's structure and ground state.", "r²SCAN+rVV10 puts Cu's and Ag's filled d levels too high, so such a compound's gap is typically 0.6 to 1.1 eV too narrow, and can close."], "caution": "Some of these results are doubtful; see the notes after them.", "values": {"conductivity_W_per_m_K": null}, "structure": {"cell": {"a": 8.58, "b": 9.116, "c": 6.233}, "sites": [["Ag", "2a", 0, 0, 0], ["Ag", "4c", 0.25, 0.25, 0.4907], ["Ta", "2a", 0, 0, 0.4968], ["Te", "4d", 0.26, 0, 0.2484], ["Se", "4e", 0, 0.2191, 0.7258]], "relaxed_in": "r²SCAN+rVV10", "starting_structure": "a calculated one, made by putting other elements into a structure from the Materials Project or the Crystallography Open Database and relaxing it with the learned potential PET-OMat"}, "ground_state": {"method": "r²SCAN+rVV10", "program": "dft", "energy_above_hull_meV_per_atom": 73, "magnetic_order": "none"}, "notes_on_the_results": {"notes": ["The conductivity isn't settled, since at 600 K the calculated widths of its phonons are on average 8.2% of their frequencies, and we trust this perturbation theory only up to 8%. Without four-phonon scattering, whose calculated rates are unsure once they are so high, the mean width would be 3.6%. The fitted force constants give no imaginary phonon.", "The solution itself came to 0.72 W/(m K), as a mean over directions. That and the figures below may be far off, and count as no values. In our tests, crystals that were too anharmonic mostly came out at 0.4 to 0.9 times their measured conductivities, but CuI at 4 times. The force constants were fitted to the forces in 178 randomly displaced supercells, with Born charges found by perturbation theory with r²SCAN.", "By direction, the solution came to 0.69 W/(m K) along a, 0.76 along b and 0.70 along c.", "The heat capacity is 1.35 MJ/(m³ K). In displacements as large as classical thermal motion's, the cubic forces are 30% of the harmonic ones. The strongest bonds set that figure, which says little of a loosely held atom. Over all the modes, most of which carry little heat, the phonons' widths are on average 8.2% of their frequencies, and would be 3.6% without four-phonon scattering. Four-phonon collisions make 43% of the scattering of those that carry the heat.", "Half of the heat is carried by phonons below 17 cm⁻¹, and nine tenths below 43, in a spectrum that reaches 257 and whose widest gap runs from 202 to 246. Half is carried by free paths of over 27 nm, in modes that hold 0.59% of the heat capacity. Half is carried by phonons that are faster than 1.2 km/s, and half by those that live longer than 19 ps. These medians follow whichever modes still carry the heat, so more scattering can raise them.", "By frequency, 19% of the heat is carried below 10 cm⁻¹, and from there, in steps of 5 cm⁻¹, the shares are 22, 21, 11, 8, 3, 3, 4 and 4%, with 5% above 50. By branch, counted from the lowest at each wavevector, the first 6 carry 31, 29, 23, 3, 4 and 5%, and the other 18 together 4%.", "These are the 8 modes with the largest shares of the heat on this mesh of 1,386 wavevectors, each with its number of equivalent wavevectors, its frequency, speed and lifetime, and their joint share: branch 3 at q = (0, 1/7, 0), ×2, 13 cm⁻¹, 2.4 km/s, 59 ps, 2.8%; branch 3 at q = (0, 1/7, 1/11), ×4, 17 cm⁻¹, 2.2 km/s, 40 ps, 2.5%; branch 3 at q = (1/9, 0, 1/11), ×4, 15 cm⁻¹, 2.2 km/s, 35 ps, 2.1%; branch 2 at q = (1/9, 1/7, 1/11), ×8, 13 cm⁻¹, 1.7 km/s, 33 ps, 2.0%; branch 3 at q = (1/9, 0, 0), ×2, 11 cm⁻¹, 2.5 km/s, 54 ps, 2.0%; branch 1 at q = (0, 1/7, 0), ×2, 6 cm⁻¹, 1.1 km/s, 220 ps, 2.0%; branch 3 at q = (1/9, 1/7, 0), ×4, 18 cm⁻¹, 2.6 km/s, 23 ps, 1.9%; branch 3 at q = (0, 0, 1/11), ×2, 13 cm⁻¹, 2.6 km/s, 39 ps, 1.9%. The modes nearest Γ also stand for the longer waves that the mesh misses, so their shares, and those of the lowest frequencies, depend on the mesh. The four-phonon rates are sampled at random, so the lifetime and share of a mode that is scattered mostly that way can be far off.", "It would be 95% higher without four-phonon scattering, the same with one isotope of each element, and the same by relaxation times, which treat every collision as resisting the flow. The rise without four-phonon scattering is more than those collisions' share suggests, partly since it rests on modes with little other scattering, which are sampled coarsely. Tunnelling between modes gives 13% of it, or 0.09 W/(m K), which is left out of the shares of the heat above. Our own correction for the longest sound waves, which phono3py's mesh samples poorly, gives 12% of the conductivity. In grains of 100 nm, whose walls scatter every phonon, it is 0.53 W/(m K), or 74% as much. That includes 0.09 W/(m K) of tunnelling, which was calculated again with the walls' scattering added to the modes' widths. Of the heat in those grains, tunnelling aside, half is carried below 20 cm⁻¹ and nine tenths below 47, and the lowest three branches carry 77%. With tunnelling, the conductivity within such a grain is 0.52 W/(m K) along a, 0.56 along b and 0.52 along c. Tunnelling isn't calculated again for the mean values without four-phonon scattering and with one isotope of each element, but is held at 0.09 W/(m K).", "By the fitted force constants, the lowest optical mode at Γ is 32 cm⁻¹, with 57% of its kinetic energy on Ag (31% on Ag2 and 26% on Ag1) and 36% on Te; and the lowest mode of the waves that double the cell, at q = (0, 0, 1/2), is 14 cm⁻¹, moving the atoms mostly along a, with 41% of its kinetic energy on Ag (40% on Ag2), 23% on Se, 18% on Te and 17% on Ta. Under 40 cm⁻¹ the fit can be off by tens of cm⁻¹, and can hide a weak instability. A mode can be low because its atoms are heavy, so these shares needn't show which atom is held most loosely.", "At 600 K its phonons are strongly damped. Heat then also shifts their frequencies, which is left out, and can change the value by a third or more.", "A separate calculation of its harmonic spectrum, by frozen waves, found no imaginary mode at its own wavevectors."]}, "run_times": {"this_property": ["Drawing of randomly displaced supercells: 2 s on 4 vCPUs (AMD EPYC).", "r²SCAN+rVV10 single point, 156 runs: from 8 s (32 atoms, 6 k-points) to 26 s (40 atoms, 12 k-points) on 16 vCPUs, summing to 36 min.", "r²SCAN+rVV10 single point, 26 runs (24 atoms): from 18 s (2×2×2 k-mesh) to 28 s (9 k-points) on 4 vCPUs (AMD EPYC), summing to 10 min.", "r²SCAN DFPT permittivity and Born charges with their ground state (8 atoms, 72 k-points, further k-points of its own for the field's response): 28 s on 16 vCPUs (AMD EPYC).", "phono3py and FourPhonon, phonon Boltzmann transport with three-phonon scattering and randomly sampled four-phonon processes, after a fit of force constants to given forces (8 atoms, 1,386 three-phonon q-points): 5.7 min on 16 vCPUs (AMD EPYC).", "Together these used 12 vCPU-hours."]}}